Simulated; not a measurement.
{"formula": "Cs2TeI6", "space_group": "Fm-3m", "property": "point defect", "of": {"defect": "Cs vacancy"}, "method": {"name": "r²SCAN+rVV10 supercell at one k-point, searched from several starting structures in PBEsol, corrected for its size, and set against HSE06's band edges", "program": "VASP 6.6.1, with our DFT code for the band edges and the permittivity, and pydefect 0.10.1 for the correction", "known_error": "This sort of defect wasn't checked systematically, but donors' levels deeper than 0.1 eV were 0.4 eV from measured ones on average, and anion vacancies' 0.6 eV, and localised holes were up to 0.8 eV too deep; formation energies were 0.5 eV off for Schottky and Frenkel pairs, nearly all in halides, and a like calculation of neutral oxygen vacancies was 0.8 eV off."}, "notes": ["Charges from +1 to −1 were calculated, in a supercell of 54 atoms whose images lie 14.3 Å apart. There, at one mean-value k-point, away from Γ, VASP relaxed seven defect structures with PBEsol, and then, with r²SCAN+rVV10, the best at each charge that the defect held. A relaxation stops, often at its first step in the second functional, once it is predicted to gain under 4 meV more in the first or 8 meV in the second, and that gain is counted. One that runs out of steps may have up to 50 meV left. The size correction (after Kumagai and Oba) uses a static permittivity of 9.0.", "The remaining notes are on the crystal's structure and ground state.", "The gap of a halide in r²SCAN+rVV10 is typically 25 to 35% too narrow, by our tests.", "With spin–orbit coupling a gap in r²SCAN+rVV10 is usually too narrow, so it needn't be nearer the real one than the gap without."], "caution": "Some of these results are doubtful; see the notes after them.", "values": {"host_band_gap_eV": 1.77, "stable_charges": [0, -1], "further_charges_may_be_stable": true, "transition_levels": [{"charges": "0/-1", "above_valence_band_eV": 0.44, "below_conduction_band_eV": 1.33, "kind": "hole localised at the defect"}], "formation_energy_with_fermi_level_at_valence_band_top_eV": {"0": 1.6, "-1": 2.04}, "formation_energy_with_fermi_level_in_mid_gap_eV": 1.15, "growth_for_these_energies": {"chemical_potentials_from_elements_at_0_K_eV": {"Cs": -3.26}, "in_equilibrium_with": ["elemental Te", "solid CsI from the Materials Project"]}, "unpaired_electrons": {"0": 1, "-1": 0}, "capture_of_a_carrier": {"charge_before": 0, "captures": "electron", "zero_phonon_line_eV": 1.34, "relaxation_energy_eV": 0.85, "mean_phonon_energy_meV": 12, "huang_rhys_factor": 71.1, "classical_barrier_to_nonradiative_capture_eV": 0.07, "emission_peak_if_radiative_eV": null, "emission_width_at_300_K_eV": null}}, "structure": {"cell": {"a": 11.683}, "sites": [["Cs", "8c", 0.25, 0.25, 0.25], ["Te", "4a", 0, 0, 0], ["I", "24e", 0.252, 0, 0]], "relaxed_in": "r²SCAN+rVV10", "starting_structure": "a calculated one from the Materials Project"}, "ground_state": {"method": "r²SCAN+rVV10", "program": "our DFT code", "energy_above_hull_meV_per_atom": 0, "magnetic_order": "none"}, "notes_on_the_results": {"notes": ["Aligned by the mean electrostatic potential, HSE06's valence-band top lies 0.19 eV below r²SCAN+rVV10's, and its conduction-band bottom 0.13 eV above r²SCAN+rVV10's, whose gap is 1.46 eV with the supercell's settings. These values leave out spin–orbit coupling, which narrows the ground state's gap by 0.23 eV. Unless it is said below, a deep level stays put while those edges move, so its depth changes by that edge's shift.", "At the level (0/−1) the hole is localised on a pair of I that were 4.16 Å apart. Its energy is taken from the orbital that it empties, in the distorted cell with that orbital filled, since r²SCAN would spread it out, and moves with the valence-band top from r²SCAN to HSE06. It isn't known whether the defect can turn positive, since no starting structure put a second hole into the first one's distortion.", "At a charge of −1, its 12 nearest I (at first 4.13 Å away) move about 0.05 Å outwards. At a charge of 0 the defect has the localised hole. It is shared by two I, which close from 4.16 to 3.40 Å and hold 48% and 41% of its orbital.", "By these energies the crystal can't form from I₂ at 1000 K and 1 bar (−1.06 eV for I), so the growth that needs the least of that gas is taken, whether or not it is the best.", "At a charge of 0 the defect can capture an electron from the conduction-band bottom, which frees 1.34 eV. The atoms then move, by 11.9 amu^½ Å in mass-weighted distance, and give 0.85 eV to phonons, so the emission peaks at 0.48 eV. Of that relaxation, 0.14 eV is the correction for the cell's size, mostly for the ions' polarisation beyond it. The motion and its forces are only those within the cell. By the forces that set off that motion, the phonons' mean energy is 12 meV, and so the Huang–Rhys factor is 71. That makes the band 0.24 eV wide at half its height in the cold, and 0.50 eV at 300 K. The two states' parabolas cross 0.07 eV up, which is the classical barrier to capture without light. Any error in HSE06's gap passes into these energies. Stiff modes rule the phonons' mean energy, so the Huang–Rhys factor is a lower bound. By these energies so much of what the capture frees goes to phonons that it would hardly give light, so its peak and width are only for information. In our tests in GaN, this method's emission peaks were 0.15 to 0.9 eV too low.", "These further numbers aren't settled. A state at a charge of 0 isn't counted, since some of the charge is in a band. If it is counted, then by r²SCAN+rVV10's own states, at +1, 0 and −1, without the trapped one, (0/−1) lies 0.12 eV above the valence-band top. A carrier in a wide orbital is counted from its band edge there, and moves with it from r²SCAN to HSE06. The energy of so spread a hole depends on the cell. At its one k-point, the perfect crystal's highest filled level lies 0.01 eV below the valence-band top."]}, "run_times": {"this_property": ["Our DFT code, r²SCAN single point, 2 runs (9 atoms): 7 s (3×3×3 k-mesh) and 9 s (5×5×5 k-mesh) on 4 vCPUs (Intel Xeon).", "Our DFT code, r²SCAN single point with band energies, 3 runs (9 atoms, 3×3×3 k-mesh): from 9 s (bands at 15 k-points) to 11 s (bands at 22 k-points) on 4 vCPUs (Intel Xeon), summing to 30 s.", "Our DFT code, HSE06 single point (9 atoms, 4×4×4 k-mesh): 51 s on 16 vCPUs (Intel Xeon).", "Our DFT code, r²SCAN single point with band energies (9 atoms, 4×4×4 k-mesh, bands at 4 k-points): 11 s on 4 vCPUs (Intel Xeon).", "Our DFT code, r²SCAN DFPT Γ-point phonons, permittivity and Born charges with their ground state (9 atoms, 4×4×4 k-mesh, further k-points of its own for the field's response): 54 s on 16 vCPUs (Intel Xeon).", "pydefect, finite-size charge corrections, 14 runs: 2 to 3 s each on 4 vCPUs, summing to 35 s.", "Its runs, timed or not, include those on the perfect crystal, and any on an element, but not those behind its hull of competing phases."]}}